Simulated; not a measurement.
{"formula": "VS2I2", "space_group": "P-1", "property": "refractive index and optical absorption", "method": {"name": "r²SCAN+rVV10 by independent particles, moved to HSE06's gap, without excitons, local fields, phonons or spin–orbit coupling", "program": "dft", "known_error": "We have no test on magnets, and in our tests on 54 other crystals with direct gaps over 1.2 eV, it missed the refractive index measured below the gap by 3% on average."}, "notes": ["In a magnet one shift for all transitions is crude, and those within an ion's own shell, which colour many such crystals, are missing. Local fields would lower the index and the absorption most for light polarised perpendicular to its layers. In our tests on four layered semiconductors, that index less the one within the layers was 0.2 to 0.6 too high, so a large birefringence may be half the real one, and a small one many times too small or of the wrong sign. If p, d or f levels of I form a band edge, spin–orbit coupling mixes them, which can brighten a weak or forbidden transition, though not one that parity forbids.", "Spin–orbit coupling, which is left out, narrows the band gap by an estimated 0.05 eV, and may move the onsets by as much.", "HSE06 can hold up moments and open a false gap in a compound that is really a metal, as many with one d electron or a mixed valence are.", "The onsets share the error of HSE06's gap. In our tests on 44 magnetic insulators of 3d metals, HSE06 missed the measured gap, mostly an edge of absorption, by 0.7 eV on average, and was usually too wide.", "Coordinates of k are in the reciprocal axes of the conventional cell.", "The remaining notes are on the crystal's structure and ground state.", "Without a U, the gap in r²SCAN+rVV10 of a compound with moments on an open d shell can be several times too narrow.", "r²SCAN+rVV10 can choose the wrong magnetic order, or give one to a crystal that really has none."], "values": {"refractive_index_at_long_wavelengths": 2.64, "electronic_permittivity": 6.98, "refractive_index_at_589_nm": 3.07, "refractive_index_at_589_nm_by_polarisation": {"at 21° from c": 2.72, "at 31° from b": 2.98, "at 60° from a": 3.45}, "birefringence_at_long_wavelengths": 0.359, "birefringence_at_589_nm": 0.729, "abbe_number": null, "onset_of_direct_absorption_at_1_per_μm_eV": 2.21, "onset_above_band_gap_eV": 0.11, "onset_of_direct_absorption_at_10_per_μm_eV": 2.52, "direct_absorption_at_589_nm_per_μm": 0, "efficiency_of_an_ideal_solar_cell_0.5_μm_thick_by_direct_absorption_percent": 17.6}, "structure": {"cell": {"a": 6.79, "b": 6.773, "c": 7.802, "alpha": 116.99, "beta": 87.25, "gamma": 117.97}, "sites": [["V", "2i", 0.1256, 0.3724, 0.4991], ["S", "2i", 0.0519, 0.6606, 0.7806], ["S", "2i", 0.2222, 0.6794, 0.3909], ["I", "2i", 0.181, 0.179, 0.7393], ["I", "2i", 0.4178, 0.2267, 0.2617]], "relaxed_in": "r²SCAN+rVV10", "starting_structure": "a calculated one, made by putting other elements into a structure from the Materials Project or the Crystallography Open Database and relaxing it with the learned potential PET-OMat"}, "ground_state": {"method": "r²SCAN+rVV10", "program": "dft", "energy_above_hull_meV_per_atom": 44, "magnetic_order": "antiferromagnetic"}, "notes_on_the_results": {"notes": ["Every transition is moved up by 0.83 eV, which makes the least direct gap 2.16 eV, as in HSE06. The band gap in HSE06 is 2.10 eV, and without phonons nothing is absorbed between the two.", "The transition across r²SCAN+rVV10's least direct gap, at the zone-boundary point k = (0.5, −0.5, 0.5), is forbidden or nearly so: its Kane energy 2|p|²/m is under 0.01 eV. The first transition at that point whose mean Kane energy is 1 eV or more lies 2.69 eV higher.", "The polarisations' onsets lie close together: their spread, from where one reaches 1 per μm to where all do, is 0.06 eV.", "Up to 9 eV, the mean ε₂, smoothed by 0.1 eV, has a peak of 9.0 at 4.3 eV.", "The mean index rises by 0.2992 from 656 to 486 nm, for an Abbe number of 6.9, which doesn't count, since the crystal absorbs at or near those wavelengths.", "Sunlight (AM1.5G) offers 12.5 mA/cm² above the band gap of 2.10 eV, of which a film 500 nm thick on a mirror, with no reflection at its front, absorbs 10.6 by direct transitions. With only the radiative loss of a perfect absorber with that gap, a film's efficiency would be 17.6%."]}, "run_times": {"this_property": ["HSE06 single point with band energies (10 atoms, 3×3×3 k-mesh, bands at 10 k-points, spin-polarised): 83 s on 16 vCPUs (Intel Xeon).", "r²SCAN+rVV10 single point with independent-particle optics (10 atoms, 168 k-points, 84-point k-mesh for the optics, 119 bands, k·p interpolation between the k-points, spin-polarised): 98 s on 16 vCPUs (Intel Xeon).", "r²SCAN+rVV10 single point with independent-particle optics (10 atoms, 168 k-points, 1 k-point for the optics, 26 empty bands, spin-polarised): 3.6 min on 16 vCPUs (Intel Xeon).", "Together these used 1.8 vCPU-hours."]}}